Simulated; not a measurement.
{"property": "capture of carriers at a defect's level", "host": "wurtzite ZnO", "formula": "ZnO", "space_group": "P6_3mc", "defect": "N on a site of O next to a vacancy of Zn", "symbol": "N_O–v_Zn", "level": "(-1/-2)", "series": ["Capture at the levels of N_O–v_Zn in wurtzite ZnO", "Capture at the (-1/-2) level of N_O in wurtzite ZnO, alone and with a neighbouring defect", "Capture at the (-1/-2) level of v_Zn in wurtzite ZnO, alone and with a neighbouring defect"], "method": "Every value is calculated by DFT, and not measured, in our plane-wave PAW DFT code. Each is under its method's name: the screened hybrid HSE06; DD-r²SCAN, which is r²SCAN with a share of 1/ε∞ = 0.229 of unscreened exact exchange; the middle-range hybrid HISS; or plain r²SCAN, whose gap is too narrow. The cell has 140 sites, on r²SCAN's lattice, with one mean-value k-point and smooth cutoffs centred on 510 eV (HSE06 and HISS) and 540 eV (DD-r²SCAN and r²SCAN). Each charge's start came from a search of many sites, shapes and spins in r²SCAN and HSE06, on an earlier build. HSE06 relaxed those starts. To find two states that a downhill path joins, one charge's structure is then given the other charge and relaxed. Each method relaxed both states at those spins, and followed each along the line through the minima, with closed shells kept unpolarised. Lower electronic states were searched for at both minima's structures, and not at the other points. The points take a looser SCF tolerance than the default, which moved a test's energy by under 0.2 meV. Where the carrier leaves its orbital on the defect, the difference of the two curves is extended as a straight line. Levels have Kumagai and Oba's correction (Phys. Rev. B 89, 195205), and count from that method's own band edges. The ions beyond the cell are added, as a second vibration that a point charge displaces, to the relaxation energies, Huang–Rhys factors, light, barriers and cross-sections. Cross-sections follow Alkauskas, Yan and Van de Walle (Phys. Rev. B 90, 075202), on each method's anharmonic curves. All take HSE06's electron–phonon coupling with the bands within 26 meV of the edge, uncorrected for the cell's charge, and a point charge's Sommerfeld factor at HSE06's harmonic mean mass. That analysis is by our own code. There is no spin–orbit coupling, dispersion term, vibrational entropy or narrowing of the gap by vibrations.", "lab_check": {"result": "This kind missed most of the marks that were set before it was compared with measurements. Only its levels passed. The figures are HSE06's, mostly for Si, Ge and GaN, and no gate oxide or silicon nitride was checked.", "levels": "Passed in HSE06 and DD-r²SCAN, and missed in the other two. 55 of 57 were found, and missed by 0.13 eV on average (10% of the gap), and by up to 0.67. DD-r²SCAN's missed by 0.13, HISS's by 0.18 and r²SCAN's by 0.28. Differences within a host missed by 0.14 eV, which is 90% of their mean size, though those over 0.2 eV had the right sign in 93% of pairs. The only three in oxides (Ga₂O₃ and ZnO) were all about 0.4 eV too shallow (34 to 71% of their depth). HSE06's gaps of GaN and AlN are 8% too narrow, and the other hybrids' 5 to 16% too wide. Oxides' gaps may be further off.", "relaxation_energies": "Missed. 20 were too large by 0.17 eV on average (53% of the measured mean), as an offset and not a factor, and the other hybrids' were larger still. In GaN about 0.07 eV of that comes from how the measured ones are defined. Changes within a host were good to 28%, and those over 0.1 eV had the right sign in 96% of pairs. Ten phonon energies were 37% too low, largely as they leave out the ions beyond the cell.", "light": "Missed. All 16 energies were too low, by 0.45 eV on average (17%; DD-r²SCAN's missed by 12% and HISS's by 11%) and by up to 1.3 in ZnO, though changes over 0.2 eV within a host all had the right sign. Ten widths in GaN were within 11% on average, but their order was unreliable.", "cross_sections": "Missed badly. 30 of 44 got a value. The 16 that release under three times their relaxation energy were off by a median factor of 10, and by up to 10⁵. The other 14 were off by a median factor of about 6,000, and by up to 10¹⁰ or more, nearly all too low, as were all 7 at attractive centres.", "barriers": "Missed. The cross-sections' own had a value for only 11, which missed by 0.02 eV on average, or as much as their size. Of the 16 classical barriers on the curves, 8 were under 0.1 eV, and the rest were 0.12 to 2.3 eV. So a high barrier or a small cross-section here doesn't show that the real capture is slow."}, "known_error": "A random sample, of 69 levels of 25 defects, was repeated in HSE06 in a cell about twice as large, at one k-point. In gaps over 2 eV the levels moved by 0.3% of the gap on average, the relaxation energies by 1.5% of their mean and the barriers by 5% of theirs. In narrower gaps those were 1.3%, 7% and 27%, the last mostly in a few cases. Cross-sections typically moved under twofold, but at worst by over 10⁵ (in Ge). By the later, fuller set of those repeats, about one in nine distances between the minima, and one in seven Huang–Rhys factors, moved by 10% or more. Searching 26 crossings in all coordinates changed their barriers by about 20% of their mean, and lowered 5 by over 0.1 eV. In a small cell, VASP's HSE06 repeated 172 sums of the two relaxation energies to 0.3% of their mean in the wider gaps, and to 0.5% in the narrower. In one more it ended in another electronic state, and was 55% higher. A barrier that rests on an extended curve is rough. Searching 61 defects again, with three times the random moves, found a lower state at 7 of their 183 stable charges (4%).", "definitions": "Q is the mass-weighted distance along the straight line from the higher charge's minimum (x = 0) to the lower's (x = 1). A charge's relaxation energy is its energy at the other's structure above its own minimum. Its phonon energy is from the cell's curvature along Q about that minimum, and its Huang–Rhys factor counts the phonons in its relaxation. A barrier on the curves is the least classical energy at which the two states meet, with the carrier at its band's edge. Tunnelling or a crossing off the line can make a real activation energy far lower, and a repulsive centre's field adds to it. Marcus's is (released − λ)²/4λ, for the mean relaxation energy λ, where the two are within twofold. A capture is inverted if it releases more than the final charge's relaxation energy. Light's energies are vertical ones, between the level and that band's edge. They're given where they lie in the gap and both charges keep the carrier on the defect, and don't show that it glows. A width is at half height, for a Gaussian. It takes one vibration along the line for all those in the cell, and so is narrower than they would give wherever soft and stiff ones both take part. A cross-section is for direct capture by many phonons alone, into one final structure, and is the coefficient over √(3kT/m), with the density-of-states mass. It leaves out capture through excited or hydrogen-like states, other vibrations, Auger capture and light, so a real one can be far larger. The carrier is taken to be in its band, though many oxides trap holes by themselves. A host's atom between the sites, with an empty site beside it, has sometimes just swung aside by about 1 Å, with its bonds whole. A small v is a vacancy.", "notes_with_values_in_HSE06_unless_they_name_another_method": ["Some of these results are doubtful; see the notes after them."], "band_gap_eV": {"HSE06": 2.54, "DD-r²SCAN": 3.35, "HISS": 3.46, "r²SCAN": 1.26}, "level_above_valence_band_eV": {"HSE06": 1.44, "DD-r²SCAN": 1.91, "HISS": 1.96, "r²SCAN": 0.73}, "distance_between_the_minima_u½Å": {"HSE06": 2.55, "DD-r²SCAN": 2.73, "HISS": 2.89, "r²SCAN": 1.46}, "longest_move_of_an_atom_Å": {"HSE06": 0.19, "DD-r²SCAN": 0.22, "HISS": 0.25, "r²SCAN": 0.08}, "part_of_each_relaxation_energy_from_ions_beyond_the_cell_eV": 0.21, "states": [{"charge": -1, "net_spin_μB": 2, "structure_in_HSE06": "One N lies on a 4-fold site of O, with 3 Zn at 1.96 to 2.15 Å. A 4-fold site of Zn is empty, 2.19 Å from the N.", "relaxation_energy_eV": {"HSE06": 0.67, "DD-r²SCAN": 0.76, "HISS": 0.9, "r²SCAN": 0.32}, "phonon_energy_meV": {"HSE06": 24, "DD-r²SCAN": 24, "HISS": 25, "r²SCAN": 21}, "Huang_Rhys_factor": {"HSE06": 22.0, "DD-r²SCAN": 26.0, "HISS": 31.0, "r²SCAN": 8.2}}, {"charge": -2, "net_spin_μB": 1, "structure_in_HSE06": "One N lies on a 4-fold site of O, with 3 Zn at 1.90 to 1.91 Å. A 4-fold site of Zn is empty, 2.21 Å from the N.", "relaxation_energy_eV": {"HSE06": 0.91, "DD-r²SCAN": 1.05, "HISS": 1.23, "r²SCAN": 0.39}, "phonon_energy_meV": {"HSE06": 32, "DD-r²SCAN": 34, "HISS": 37, "r²SCAN": 27}, "Huang_Rhys_factor": {"HSE06": 25.0, "DD-r²SCAN": 28.0, "HISS": 31.0, "r²SCAN": 9.7}}], "electron_capture": {"reaction": "N_O–v_Zn(-1) + e⁻ → N_O–v_Zn(-2)", "centre": "repulsive", "energy_released_eV": {"HSE06": 1.1, "DD-r²SCAN": 1.44, "HISS": 1.5, "r²SCAN": 0.53}, "barrier_on_the_curves_eV": {"HSE06": 0.01, "DD-r²SCAN": 0.03, "HISS": 0.01, "r²SCAN": 0.01}, "Marcus's_barrier_eV": {"HSE06": 0.03, "DD-r²SCAN": 0.08, "HISS": 0.04, "r²SCAN": 0.02}, "emitted_light_eV": {"HSE06": 0.19, "DD-r²SCAN": 0.39, "HISS": 0.26, "r²SCAN": 0.14}, "absorbed_light_that_frees_the_carrier_eV": {"HSE06": 1.77, "DD-r²SCAN": 2.21, "HISS": 2.4, "r²SCAN": 0.85}, "doubts_on_the_cross_section": "The coupling was taken at a minimum beyond the stretch over which the curves follow one orbital, so it may be another orbital's.", "direct_multiphonon_cross_section_at_300_K_cm²": {"HSE06": 2.5e-18, "DD-r²SCAN": 1.6e-18, "HISS": 2.6e-18, "r²SCAN": 1.3e-18}, "its_range_among_the_hybrids_in_decades": 0.2, "in_HSE06": {"coupling_eV_per_u½Å": 0.0049, "coupling_taken_at": "N_O–v_Zn(-2)", "Sommerfeld_factor_at_300_K": 0.017, "coefficient_at_300_K_cm³_per_s": 6e-11, "cross_section_cm²": {"150 K": 8.2e-19, "450 K": 3.9e-18}, "its_activation_energy_near_300_K_eV": 0.03}}, "hole_capture": {"reaction": "N_O–v_Zn(-2) + h⁺ → N_O–v_Zn(-1)", "centre": "attractive", "energy_released_eV": {"HSE06": 1.44, "DD-r²SCAN": 1.91, "HISS": 1.96, "r²SCAN": 0.73}, "barrier_rests_on_an_extended_curve_in": "HSE06, DD-r²SCAN, HISS and r²SCAN", "Marcus's_barrier_eV": {"HSE06": 0.14, "DD-r²SCAN": 0.28, "HISS": 0.19, "r²SCAN": 0.1}, "emitted_light_eV": {"HSE06": 0.78, "DD-r²SCAN": 1.14, "HISS": 1.06, "r²SCAN": 0.41}, "its_width_at_0_K_eV": {"DD-r²SCAN": 0.36, "HISS": 0.4, "r²SCAN": 0.3}, "absorbed_light_that_frees_the_carrier_eV": {"HSE06": 2.35, "DD-r²SCAN": 2.96, "HISS": 3.2, "r²SCAN": 1.12}, "doubts_on_the_cross_section": "With the coupling at N_O–v_Zn(-2) instead, HSE06 gives 3.9e-18 cm², though that coupling may be another orbital's. An attractive centre often captures much faster through its hydrogen-like states.", "direct_multiphonon_cross_section_at_300_K_cm²": {"HSE06": 8.7e-17, "DD-r²SCAN": 3.8e-20, "HISS": 9.5e-19, "r²SCAN": 6.9e-16}, "its_range_among_the_hybrids_in_decades": 3.4, "in_HSE06": {"coupling_eV_per_u½Å": 0.0064, "coupling_taken_at": "N_O–v_Zn(-1)", "Sommerfeld_factor_at_300_K": 30.0, "coefficient_at_300_K_cm³_per_s": 7.8e-10, "cross_section_cm²": {"150 K": 5.6e-17, "450 K": 1.7e-16}, "its_activation_energy_near_300_K_eV": 0.04}}, "agreement_between_methods": {"the_level_lies": {"in the gap's upper half": "HSE06, DD-r²SCAN, HISS and r²SCAN"}, "the_lower_barrier_on_the_curves_is": {"the electron's": "HSE06, DD-r²SCAN, HISS and r²SCAN"}, "the_electron's_capture_is": {"inverted": "HSE06, DD-r²SCAN, HISS and r²SCAN"}, "the_hole's_capture_is": {"inverted": "HSE06, DD-r²SCAN, HISS and r²SCAN"}, "range_of_λ_among_the_hybrids_as_percent_of_its_mean": 30}, "atoms_in_HSE06": {"orbital_that_takes_the_carrier": "By Löwdin's projections at x = 0.5 and one k-point, which can make like atoms differ, it has 60% on N1 (mostly p) and 7% on Zn3 (mostly d), and 3% on the half of the atoms that is furthest from the defect.", "bonds_and_near_distances_that_change_most_Å_from_-1_to_-2": ["Zn3–N1 2.152 → 1.907", "O3–N1 3.526 → 3.649", "Zn3–O6 1.934 → 2.028", "Zn3–O4 1.937 → 2.028", "O2–O3 3.550 → 3.635", "O3–O1 3.550 → 3.635", "Zn2–N1 1.976 → 1.904", "Zn1–N1 1.965 → 1.905", "Zn2–O7 1.929 → 1.980"], "shortest_distances_between_a_vacancy's_neighbours_Å": ["O–O 3.53 → 3.56 (3.24 in the perfect crystal)", "O–N 3.56 → 3.60 (3.24 in the perfect crystal)", "O–N 3.57 → 3.60 (3.24 in the perfect crystal)", "O–N 3.53 → 3.65 (3.21 in the perfect crystal)", "O–O 3.55 → 3.64 (3.21 in the perfect crystal)", "O–O 3.55 → 3.64 (3.21 in the perfect crystal)"], "columns": "atom | place at x = 0, in Å from the defect's middle | move to x = 1, in Å | moments at x = 0 and 1, in μB | Bader charges likewise", "nearest_atoms": ["N1 | 0.01 1.05 -0.31 | -0.01 0.01 -0.07 | 1.47 0.80 | -0.72 -1.11", "Zn1 | 1.73 1.73 0.33 | -0.10 -0.03 0.02 | 0.07 0.04 | 1.28 1.25", "Zn2 | -1.74 1.73 0.31 | 0.10 -0.03 0.04 | 0.08 0.04 | 1.28 1.25", "O1 | -1.77 -2.05 -0.36 | -0.01 -0.03 -0.01 | 0.01 0.00 | -1.29 -1.29", "O2 | 1.76 -2.05 -0.36 | 0.01 -0.03 -0.01 | 0.01 0.00 | -1.29 -1.29", "Zn3 | -0.02 0.79 -2.45 | 0.01 -0.05 0.18 | 0.11 0.04 | 1.30 1.25", "O3 | 0.00 -1.03 2.54 | 0.00 0.00 0.07 | 0.01 0.00 | -1.29 -1.30", "O4 | 1.61 1.74 -2.90 | 0.01 0.00 -0.06 | 0.04 0.01 | -1.30 -1.31", "O5 | -1.64 1.77 2.27 | -0.02 0.01 0.07 | 0.03 0.00 | -1.30 -1.31", "O6 | -1.63 1.75 -2.91 | 0.01 0.00 -0.05 | 0.03 0.01 | -1.30 -1.31", "O7 | -3.32 0.81 -0.32 | 0.02 0.02 0.02 | 0.00 0.00 | -1.31 -1.31"]}, "curves_in_HSE06": {"columns": "x | Q in u½Å | the cell's energy in eV above its own minimum, of N_O–v_Zn(-1) | of N_O–v_Zn(-2). Brackets mark a point that the curve leaves out, as one charge's electrons are changing their state there or before it, and a dash one that wasn't obtained.", "points": ["-2.51 | -6.40 | 2.590 | –", "-1.81 | -4.63 | 1.389 | –", "-1.17 | -2.98 | 0.590 | (2.768)", "-0.55 | -1.41 | 0.135 | 1.564", "0.00 | 0.00 | 0.000 | 0.701", "0.25 | 0.64 | 0.029 | 0.409", "0.50 | 1.28 | 0.116 | 0.189", "0.75 | 1.91 | 0.262 | 0.049", "1.00 | 2.55 | (0.458) | 0.000", "1.43 | 3.64 | (0.838) | 0.161", "1.81 | 4.62 | – | 0.630", "2.17 | 5.55 | – | 1.435", "2.53 | 6.45 | – | 2.644"]}, "host_crystal": {"primitive_cell_Å": ["3.2354 0.0000 0.0000", "-1.6177 2.8020 0.0000", "0.0000 0.0000 5.2115"], "supercell_matrix": [[2, 4, -1], [1, -3, -1], [-4, -3, -1]], "nearest_image_Å": 12.4, "means_over_directions_in_r²SCAN": {"optical_permittivity": 4.36, "static_permittivity": 9.08, "mean_longitudinal_optical_phonon_meV": 70}, "masses_of_one_band_and_valley_in_HSE06": {"electron": {"density_of_states": 0.25, "harmonic_mean": 0.25}, "hole": {"density_of_states": 1.7, "harmonic_mean": 0.7}}}, "notes_on_the_results": {"notes_with_values_in_HSE06_unless_they_name_another_method": ["N_O–v_Zn(-1) is never the lowest charge (a negative U), by at least 0.39 eV: +1 and -2 are equal at 1.84 eV from the valence band's edge.", "In HSE06 the carrier changes its orbital on the defect between the minima. The curves keep to one orbital, so barriers beyond that change are less sure."]}, "run_times": ["HSE06 relaxation and search for lower electronic states in our DFT code, 3 runs (139 atoms): 22 to 37 s each on one H100.", "HSE06 in our DFT code: both charges' relaxations, the points of both curves, and the searches for lower electronic states (139 atoms): 219 s on one H100.", "HSE06 relaxation of the perfect supercell, and band edges in the primitive cell, in our DFT code (140 atoms): 13 s on one H200.", "HSE06 electron–phonon couplings with the band edges in our DFT code (139 atoms): 137 s on one H100.", "DD-r²SCAN in our DFT code: both charges' relaxations, the points of both curves, and the searches for lower electronic states (139 atoms): 305 s on one H100.", "DD-r²SCAN relaxation of the perfect supercell, and band edges in the primitive cell, in our DFT code (140 atoms): 17 s on one H200.", "HISS in our DFT code: both charges' relaxations, the points of both curves, and the searches for lower electronic states (139 atoms): 358 s on one H100.", "HISS relaxation of the perfect supercell, and band edges in the primitive cell, in our DFT code (140 atoms): 26 s on one H200.", "r²SCAN in our DFT code: both charges' relaxations, the points of both curves, and the searches for lower electronic states (139 atoms): 1,084 s on 32 vCPUs (AMD EPYC 9755).", "r²SCAN relaxation of the perfect supercell, and band edges in the primitive cell, in our DFT code (140 atoms): 12 s on 32 vCPUs (AMD EPYC)."]}